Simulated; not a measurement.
{"formula": "SrPuBr6", "space_group": "R-3", "property": "electric field gradients and quadrupole couplings", "method": {"name": "r²SCAN+U (U = 1 eV on Pu)", "program": "dft", "known_error": "In our tests on 74 crystals, none a known magnet or with a U, 83 quadrupole couplings lay typically 10% from the measured ones, but small ones can be far off, and in four salts with nearly degenerate d orbitals Fe's Mössbauer splittings were mostly 1.6 to 3 times too large."}, "notes": ["The gradients are for atoms at rest. Vzz is the tensor's principal value of largest size. A coupling is the size of eQVzz/h, for the isotope's tabulated quadrupole moment Q (Stone, IAEA, INDC(NDS)-0833, 2021).", "Spin–orbit coupling is left out, which can move the gradients at and beside Pu. In our tests it moved some heavy elements' by next to nothing, and Bi's in Bi₂Se₃ by over half.", "The gradients are those of the magnetic state, whose order, uneven filling of the orbitals or slight distortion can give a site a gradient or an asymmetry that the structure's symmetry forbids. Where it makes a site's atoms differ, the largest is given. An NQR line leaves out the hyperfine field of that order, which would split it.", "The remaining notes are on the crystal's structure and ground state.", "r²SCAN+U can choose the wrong magnetic order, or give one to a crystal that really has none."], "caution": "The crystal's structure or ground state is in some doubt; see the notes after the results.", "values": {"sites": {"Sr": {"Vzz_1e21_V_per_m2": -0.121, "asymmetry": 0.0, "isotope": "87Sr", "quadrupole_coupling_size_MHz": 0.89, "highest_NQR_line_MHz": 0.148}, "Pu": {"Vzz_1e21_V_per_m2": null}, "Br": {"Vzz_1e21_V_per_m2": 14.2, "asymmetry": 0.29, "Vzz_axis": "towards a neighbouring Pu", "isotope": "79Br", "quadrupole_coupling_size_MHz": 106, "highest_NQR_line_MHz": 53.6}}}, "structure": {"cell": {"a": 7.054, "c": 20.289}, "sites": [["Sr", "3a", 0, 0, 0], ["Pu", "3b", 0, 0, 0.5], ["Br", "18f", 0.0062, 0.361, 0.0861]], "relaxed_in": "r²SCAN+U (U = 1 eV on Pu)", "starting_structure": "a calculated one from the Alexandria database"}, "ground_state": {"method": "r²SCAN+U", "program": "dft", "energy_above_hull_meV_per_atom": 23, "magnetic_order": "ferromagnetic", "kind_of_order_is_decided_in_this_method": false}, "notes_on_the_results": {"notes": ["In 10²¹ V/m², Vzz comes out as −20.8 (asymmetry 0.00) at Pu. That isn't given as a value, since the f shell may be partly filled, and this calculation can't be relied on for which of its orbitals are filled.", "By Löwdin's projections, Br's p orbital along the axis of Vzz holds 1.68 electrons, and the two across it 1.81 each on average. These counts move charge from anions to cations, so they compare only between sites with like neighbours, and to about 0.03 electron. In our tests an imbalance of under 0.2 electron followed the gradient poorly.", "The remaining notes are on the crystal's structure and ground state.", "The ground state's moments on plutonium are the spins alone, without the orbital moments that spin–orbit coupling brings. The real moments on plutonium, and their order, may be quite different, or they may vanish.", "The magnetic order is undecided, since the lowest states are too close to rank with confidence. The spins lie 7.1 Å or more apart and hardly couple, so they would be paramagnetic at all but the lowest temperatures.", "The gap depends on the order: in r²SCAN+U and on the same k-points, another state, with opposed spins and no net moment, has a gap that is 0.09 eV wider.", "The electrons with a U may settle in several states, and this is the lowest that a search found in this cell."]}, "run_times": {"this_property": ["r²SCAN+U single point with electric field gradients (8 atoms, 200 k-points, spin-polarised): 25 s on 16 vCPUs (Intel Xeon).", "r²SCAN+U single point (8 atoms, 200 k-points, spin-polarised): 25 s on 16 vCPUs (Intel Xeon).", "Together these used 13 vCPU-minutes."]}}